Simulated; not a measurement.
{"property": "core-level binding energies and their shifts (XPS)", "surface": "α-cristobalite SiO₂(101) with 4.9 single silanols per nm²", "species": "Hf(NEt2)4 (tetrakis(diethylamido)hafnium), after a reaction on the surface. It has become C16H41HfN4 (with H from the slab, bonded to the surface's O). Within the slab 1 O–H bond opened.", "series": ["Core levels of the products of the adsorption of compounds of Hf on α-cristobalite SiO₂(101) with 4.9 single silanols per nm², changing the ligands", "Core levels of the products of the adsorption of Hf(NEt2)4 on hydroxylated crystalline oxides, changing the oxide", "Core levels of the products of the adsorption of Hf(NEt2)4 on the metals, nitrides and oxides that meet in selective deposition, changing the surface"], "slab": "The slab was cut from the bulk crystal, with two sheets of tetrahedra. Its lowest layers are held at the bulk's places, and their cut bonds are capped with H. Its top was annealed with the learned potential PET-MAD-S 1.6, and r²SCAN+rVV10 then chose among several forms. Here its cell has 64 O, 32 Si, 56 H, Hf, 16 C and 4 N in all, on 1.63 nm², which makes 0.61 of the added species per nm².", "definition": "A binding energy is the energy that takes one electron out of that atom's core shell, with the other electrons relaxed and the nuclei held, as in the main line of an X-ray photoelectron spectrum (XPS). It counts from the clean face's vacuum level, with the substrate's own lines held where they are on the clean face, as spectra are aligned in practice. A measured spectrum counts from the sample's Fermi level, and so lies several eV lower, so it's the distances between the lines here, the substrate's included, that compare with one. A shift is this line less the other, so that a positive one is a higher binding energy. Its initial-state part is the change in the depth of the shell's Kohn–Sham level without a hole, and its final-state part is the rest, which is negative where the hole is better screened. Satellites, multiplets and vibrations are left out.", "method": "Plane-wave PAW DFT in VASP 6.6.1, in r²SCAN, HSE06 and PBEsol, all on that one structure, with a cutoff of 450 eV, real-space projectors, Gaussian smearing of 0.05 eV, the Γ point, and the Coulomb kernel cut off across the vacuum. The PAW files are O, Si_GW, H, Hf_sv_GW, C and N_GW. Each energy is the difference of two self-consistent total energies, with and without the hole (ΔSCF). The hole is spherical and has no spin, and the rest of the core is frozen. The runs have no spin. The electron leaves the slab. Our own classical correction turns the thin slab, with a hole in every cell, into a thick solid with one hole. It treats the hole as a charge in a layered dielectric (after Komsa and Pasquarello, Phys. Rev. Lett. 110, 095505, 2013), whose permittivity is the slab's own answer to a field in r²SCAN. With a hole the bands' fillings are held, with few or no empty bands, so VASP's warnings of too few bands and of their order are expected. The energy is minimised until a step gains under 3 meV, or for at most 16 steps (twice, if those still gain over 30), in PBEsol from the ground state's orbitals, and then in each other functional from the last one's. That aims at the state which grows out of the ground state, though where the hole pulls an empty level down, electrons can drift into it. Charges are Bader's, from critic2, and count the hole's own. They're only a rough guide to a shift, since a hole makes its atom's basin swell, and the border between two atoms of one element moves easily. So a species' gain of Bader electrons overstates what the hole draws from the slab, most of all where its atom is bonded to the surface. A bond here is a distance within about 0.4 Å of the sum of two covalent radii.", "scale": "The calculation gives only differences, so each functional is made to match one measured line of each element, which no shift depends on: Hf 4f7/2 at 14.2 eV from the Fermi level in hafnium (as given by the X-Ray Data Booklet), with HSE06 made to match r²SCAN on HfCl4 gas instead; N 1s at 405.52 eV in NH3 gas (as given by Jana and Herbert, 2023); C 1s at 290.84 eV in CH4 gas (as given by Wang and Chong, 2025); O 1s at 539.9 eV in H2O gas (as given by Ozaki et al., 2016); Si 2p3/2 at 107.1 eV in SiH4 gas (our estimate from the 107.3 eV that Ozaki et al., 2016 give for Si 2p, which we take for the doublet's centre). ", "known_errors": "Our lab check was on OH, water and small molecules on oxides, half of them on TiO₂. r²SCAN missed 14 measured shifts between two lines of one element in one sample by 0.30 eV on average, or 11% of their mean size (HSE06 by 0.31 eV and PBEsol by 0.29 eV), and by 1.1 at most, and had the right sign in 14 of the 14 of 0.2 eV or more. It missed 4 distances between lines of unlike elements by 0.34 eV on average, or 0.16% (HSE06 by 0.26 eV and PBEsol by 0.53 eV), and by 0.5 at most. That met our own marks. It had no case like this one, with such a species on this sort of substrate, so these values' errors may be larger. A transition metal's own line in a compound is less sure: r²SCAN missed 6 measured shifts of Ti, Cr, Fe and Co between gases by 0.45 eV on average, or 18% (HSE06 by 0.30 eV). The scale of Hf is set in a metallic crystal, and carries over to other materials less well. On such scales r²SCAN's binding energies of gases were off from measurements by -0.1 to +0.1 eV for Sn, -1.2 to -0.3 eV for Ti, -1.1 to -0.3 eV for Cr, +0.3 to +0.4 eV for Fe and +0.2 to +0.9 eV for Co (at most 0.3%), and no other element was tested. A distance between such a line and another element's has that error too, and shifts between like compounds should be surer. On the molecules by which we chose the PAW files, r²SCAN's shifts differed on average from those of all-electron PySCF, whose whole core relaxes, by 0.04 eV for Hf (2%; 3 molecules; 0.25 eV in the final-state part alone), 0.04 eV for N (1%; 8 molecules; 0.02 eV in the final-state part alone), 0.05 eV for C (1%; 10 molecules; 0.03 eV in the final-state part alone), 0.03 eV for O (2%; 8 molecules; 0.05 eV in the final-state part alone) and 0.18 eV for Si (7%; 6 molecules; 0.11 eV in the final-state part alone). In tests on a few insulators and semiconductors, a line moved by 0.03 eV on average and 0.16 at most with the holes twice as far apart, at the same coverage (21 holes, in PBEsol); by 0.03 eV on average and 0.10 at most with a thicker slab (9 holes, in PBEsol); by 0.01 eV on average and 0.08 at most with a finer k-mesh (15 holes, in PBEsol); by 0.03 eV on average and 0.13 at most with a cutoff of 600 eV and exact projectors (9 holes, in r²SCAN). Between our thin slabs of one compound, the distance of the substrate's own lines from each other varies by up to about 0.4 eV (0.7 in SrTiO₃). No shift of a surface species from a free molecule was checked against measurements, and such a one also has the error of the face's vacuum level. The lines are for this coverage, and include the field of the species in the other cells. In three PBEsol tests outside metals, a quarter of the coverage moved a line by 0.14 to 0.37 eV, or 14 to 27% of the species' change to the vacuum level. A line also depends on its structure: bonds 0.02 Å shorter moved one molecule's Hf 4f by 0.22 eV.", "substrate": {"about": "Its own lines are of a hole on one atom near the clean slab's middle, which is only 4 Å under its outermost atoms, moved by their initial-state shifts to the mean of that element's atoms there.", "binding_energy_eV": {"Si 2p3/2": {"r²SCAN": 108.64, "HSE06": 108.69, "PBEsol": 108.4}, "O 1s": {"r²SCAN": 537.97, "HSE06": 537.95, "PBEsol": 537.94}}, "electronic_permittivity_in_the_slab's_middle_in_r²SCAN": 2.2, "change_of_the_vacuum_level_from_the_clean_face's_in_r²SCAN_eV": -0.32}, "lines": [{"line": "Hf 4f7/2", "atom": "Hf1", "which_is": "Hf in C16H41HfN4, bonded to 4 N, and to O of the surface", "atoms_like_it_with_itself": 1, "bond_lengths_ang": {"N": [2.03, 2.06, 2.11, 2.45], "surface O": [2.12]}, "height_over_the_clean_face's_outermost_heavy_atom_ang": 2.3, "binding_energy_eV": {"r²SCAN": 20.49, "HSE06": 20.5, "PBEsol": 20.14}, "shifts": [{"from": "free Hf(NEt2)4's Hf bonded to 4 N", "eV": {"r²SCAN": 0.44, "HSE06": 0.45, "PBEsol": 0.37}, "initial-state_part_in_r²SCAN_eV": 0.95, "final-state_part_in_r²SCAN_eV": -0.51}], "in_r²SCAN": {"bader_charge_without_and_with_the_hole_e": [2.42, 2.42], "species'_gain_of_bader_electrons_with_the_hole": 0.13, "correction_for_the_hole's_images_already_included_eV": 2.34}}, {"line": "N 1s", "atom": "N2", "which_is": "N in C16H41HfN4, bonded to 2 C and Hf", "atoms_like_it_with_itself": 1, "bond_lengths_ang": {"C": [1.46, 1.46], "Hf": [2.11]}, "height_over_the_clean_face's_outermost_heavy_atom_ang": 4.3, "binding_energy_eV": {"r²SCAN": 402.02, "HSE06": 402.06, "PBEsol": 402.19}, "shifts": [{"from": "free Hf(NEt2)4's N bonded to 2 C and Hf", "eV": {"r²SCAN": -0.53, "HSE06": -0.56, "PBEsol": -0.55}, "initial-state_part_in_r²SCAN_eV": -0.01, "final-state_part_in_r²SCAN_eV": -0.52}], "in_r²SCAN": {"bader_charge_without_and_with_the_hole_e": [-1.27, -1.2], "species'_gain_of_bader_electrons_with_the_hole": 0.09, "correction_for_the_hole's_images_already_included_eV": 2.43}}, {"line": "N 1s", "atom": "N3", "which_is": "N in C16H41HfN4, bonded to 2 C and Hf", "atoms_like_it_with_itself": 2, "bond_lengths_ang": {"C": [1.45, 1.46], "Hf": [2.03]}, "height_over_the_clean_face's_outermost_heavy_atom_ang": 2.0, "binding_energy_eV": {"r²SCAN": 402.38, "HSE06": 402.42, "PBEsol": 402.54}, "shifts": [{"from": "free Hf(NEt2)4's N bonded to 2 C and Hf", "eV": {"r²SCAN": -0.16, "HSE06": -0.19, "PBEsol": -0.19}, "initial-state_part_in_r²SCAN_eV": 0.38, "final-state_part_in_r²SCAN_eV": -0.54}], "in_r²SCAN": {"bader_charge_without_and_with_the_hole_e": [-1.26, -1.19], "species'_gain_of_bader_electrons_with_the_hole": 0.08, "correction_for_the_hole's_images_already_included_eV": 2.31}}, {"line": "C 1s", "atom": "C4", "which_is": "C in C16H41HfN4, bonded to 2 H, N and C", "atoms_like_it_with_itself": 8, "bond_lengths_ang": {"H": [1.1, 1.1], "N": [1.45], "C": [1.52]}, "height_over_the_clean_face's_outermost_heavy_atom_ang": 1.9, "binding_energy_eV": {"r²SCAN": 290.39, "HSE06": 290.42, "PBEsol": 290.38}, "shifts": [{"from": "free Hf(NEt2)4's C bonded to 2 H, N and C (the mean of 8 such atoms, at 290.67 eV in r²SCAN, which lie from 290.57 to 290.90)", "eV": {"r²SCAN": -0.28, "HSE06": -0.29, "PBEsol": -0.31}, "initial-state_part_in_r²SCAN_eV": 0.27, "final-state_part_in_r²SCAN_eV": -0.55}], "in_r²SCAN": {"bader_charge_without_and_with_the_hole_e": [0.41, -0.73], "species'_gain_of_bader_electrons_with_the_hole": 0.06, "range_of_the_like_atoms'_initial-state_shifts_from_this_one_eV": [-0.39, 0.51], "correction_for_the_hole's_images_already_included_eV": 2.3}}, {"line": "N 1s", "atom": "N5", "which_is": "N in C16H41HfN4, bonded to H, 2 C and Hf", "atoms_like_it_with_itself": 1, "bond_lengths_ang": {"H": [1.02], "C": [1.48, 1.49], "Hf": [2.45]}, "hydrogen_bonds": ["donated to O, 2.18 Å from the H"], "height_over_the_clean_face's_outermost_heavy_atom_ang": 2.0, "binding_energy_eV": {"r²SCAN": 404.75, "HSE06": 404.85, "PBEsol": 404.79}, "shifts": [{"from": "free Hf(NEt2)4's N bonded to 2 C and Hf", "eV": {"r²SCAN": 2.2, "HSE06": 2.23, "PBEsol": 2.05}, "initial-state_part_in_r²SCAN_eV": 2.24, "final-state_part_in_r²SCAN_eV": -0.04}], "in_r²SCAN": {"bader_charge_without_and_with_the_hole_e": [-1.19, -1.18], "species'_gain_of_bader_electrons_with_the_hole": 0.08, "correction_for_the_hole's_images_already_included_eV": 2.3}}, {"line": "C 1s", "atom": "C6", "which_is": "C in C16H41HfN4, bonded to 3 H and C", "atoms_like_it_with_itself": 7, "bond_lengths_ang": {"H": [1.09, 1.09, 1.09], "C": [1.52]}, "height_over_the_clean_face's_outermost_heavy_atom_ang": 3.0, "binding_energy_eV": {"r²SCAN": 289.78, "HSE06": 289.79, "PBEsol": 289.76}, "shifts": [{"from": "free Hf(NEt2)4's C bonded to 3 H and C", "eV": {"r²SCAN": -0.2, "HSE06": -0.22, "PBEsol": -0.22}, "initial-state_part_in_r²SCAN_eV": 0.31, "final-state_part_in_r²SCAN_eV": -0.51}], "in_r²SCAN": {"bader_charge_without_and_with_the_hole_e": [-0.02, -1.13], "species'_gain_of_bader_electrons_with_the_hole": 0.05, "range_of_the_like_atoms'_initial-state_shifts_from_this_one_eV": [-0.21, 0.3], "correction_for_the_hole's_images_already_included_eV": 2.35}}, {"line": "C 1s", "atom": "C7", "which_is": "C in C16H41HfN4, bonded to 3 H and C", "atoms_like_it_with_itself": 1, "bond_lengths_ang": {"H": [1.09, 1.09, 1.09], "C": [1.52]}, "height_over_the_clean_face's_outermost_heavy_atom_ang": 2.5, "binding_energy_eV": {"r²SCAN": 290.6, "HSE06": 290.64, "PBEsol": 290.55}, "shifts": [{"from": "free Hf(NEt2)4's C bonded to 3 H and C", "eV": {"r²SCAN": 0.62, "HSE06": 0.64, "PBEsol": 0.57}, "initial-state_part_in_r²SCAN_eV": 1.09, "final-state_part_in_r²SCAN_eV": -0.47}], "in_r²SCAN": {"bader_charge_without_and_with_the_hole_e": [-0.04, -1.14], "species'_gain_of_bader_electrons_with_the_hole": 0.05, "correction_for_the_hole's_images_already_included_eV": 2.32}}, {"line": "O 1s", "atom": "O8", "which_is": "surface O bonded to Si, and to Hf of the species", "atoms_like_it_with_itself": 1, "bond_lengths_ang": {"Si": [1.58], "species Hf": [2.12]}, "height_over_the_clean_face's_outermost_heavy_atom_ang": 0.2, "binding_energy_eV": {"r²SCAN": 535.45, "HSE06": 535.43, "PBEsol": 535.52}, "shifts": [{"from": "the substrate's own line", "eV": {"r²SCAN": -2.52, "HSE06": -2.52, "PBEsol": -2.42}, "initial-state_part_in_r²SCAN_eV": -1.78, "final-state_part_in_r²SCAN_eV": -0.74}], "in_r²SCAN": {"bader_charge_without_and_with_the_hole_e": [-1.53, -0.86], "correction_for_the_hole's_images_already_included_eV": 2.23}}], "agreement_of_the_functionals": {"shifts_whose_sign_they_agree_on": 8, "shifts_whose_sign_they_disagree_on": 0, "their_mean_span": "0.07 eV, or 8% of the shifts' mean size"}, "clean_face's_top_atoms'_binding_energies_in_r²SCAN_eV": ["O bonded to H and Si, 0.3 Å deep: 538.52", "O bonded to 2 Si, 1.3 Å deep: 538.13", "O bonded to 2 Si, 1.9 Å deep: 538.04", "O bonded to 2 Si, 2.9 Å deep: 537.98"], "structure": {"about": "In Å, with z along the outward normal. The atoms with lines are numbered, and the rest of the species and the slab's nearest atoms follow.", "cell_ang": [[12.857, 0.0, 0.0], [-2.052, 12.692, 0.0], [0.0, 0.0, 26.0]], "atoms": ["Hf1 0.00 0.00 0.00", "N2 0.37 -0.58 2.00", "N3 1.88 0.67 -0.36", "C4 2.57 1.94 -0.40", "N5 -0.71 -2.31 -0.35", "C6 2.15 2.88 0.73", "C7 -3.17 -2.26 0.21", "O8 -0.37 -0.31 -2.07", "H -0.18 -2.39 -1.22", "C -0.14 -2.32 3.78", "C -0.62 -1.19 2.87", "C 1.60 -0.26 2.72", "C 1.44 0.75 3.85", "H 0.42 -3.08 3.24", "H 0.51 -1.95 4.58", "H -0.99 -2.80 4.26", "H -1.44 -1.58 2.25", "H -1.10 -0.43 3.52", "H 2.06 -1.18 3.13", "H 2.31 0.14 2.00", "H 1.09 1.71 3.47", "H 0.73 0.42 4.62", "H 2.40 0.92 4.35", "C 1.21 -3.52 0.65", "C -0.29 -3.47 0.48", "C -2.11 -2.49 -0.85", "H 1.49 -4.40 1.24", "H 1.57 -2.64 1.17", "H 1.72 -3.60 -0.31", "H -0.65 -4.38 -0.01", "H -0.78 -3.40 1.45", "H -2.20 -3.51 -1.25", "H -2.22 -1.79 -1.67", "H -3.21 -1.22 0.53", "H -3.04 -2.89 1.09", "H -4.15 -2.52 -0.20", "C -2.06 2.15 2.70", "C -2.32 1.31 1.45", "N -1.36 1.49 0.36", "C -1.44 2.86 -0.14", "C -0.70 3.08 -1.44", "H -1.04 1.99 3.06", "H -2.19 3.22 2.50", "H -2.76 1.87 3.49", "H -3.33 1.51 1.08", "H -2.32 0.26 1.76", "H -1.04 3.56 0.61", "H -2.49 3.14 -0.28", "H -1.18 2.57 -2.27", "H -0.66 4.14 -1.68", "H 0.33 2.72 -1.39", "C 2.60 -0.40 -1.04", "C 3.85 -0.89 -0.32", "H 1.07 2.99 0.77", "H 2.59 3.87 0.59", "H 2.48 2.49 1.69", "H 2.42 2.44 -1.38", "H 3.66 1.78 -0.33", "H 2.84 -0.11 -2.07", "H 1.92 -1.27 -1.16", "H 4.31 -1.71 -0.88", "H 3.61 -1.26 0.68", "H 4.59 -0.10 -0.22", "Si -0.23 0.23 -3.54", "O 0.02 -4.07 -2.60", "H -4.40 -1.12 -1.90", "H 0.97 -4.07 -2.39", "O -1.58 1.03 -4.02", "O -4.11 -0.65 -2.69", "O 3.11 -3.80 -2.35", "H -3.79 1.87 -2.05", "O 1.02 1.27 -3.63", "O -0.03 -0.91 -4.70", "O -4.29 2.66 -2.27", "O -2.72 4.38 -3.65", "O -0.19 4.53 -4.39", "O 3.55 1.38 -4.32", "O 4.74 -2.05 -3.62", "H 3.43 -4.72 -2.27", "O -3.30 -2.81 -4.09", "O 1.55 5.66 -2.68", "O 5.35 2.38 -2.61", "O 2.16 -2.14 -4.08", "O 2.22 3.57 -4.22", "Si -4.15 -1.44 -4.12", "Si -3.97 3.36 -3.71", "Si 2.08 2.00 -4.58"]}, "run_times": ["the ground state of a slab in VASP, in PBEsol and then r²SCAN and then HSE06, with its answer to a field (173 atoms): 4,217 s on 16 vCPUs (AMD EPYC).", "a core hole of a slab in VASP, in PBEsol and then r²SCAN and then HSE06, 8 runs (173 atoms): 1,125 to 3,471 s each on 16 vCPUs (AMD EPYC, Intel Xeon)."]}